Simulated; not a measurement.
{"formula": "LaOCl", "space_group": "P4/nmm", "property": "relaxed structure and ground state", "method": {"name": "LAK", "program": "VASP 6.6.1", "in_general": "The crystal is relaxed with density functional theory in VASP, a plane-wave PAW code, using LAK, a meta-GGA functional, with spin. DFT starts from a learned potential's guess (PET-MAD or PET-OMat) where that lies near the starting structure, and from the starting structure too where the guess goes far. A few collinear magnetic orders are tried wherever a moment survives, and the relaxation keeps the starting symmetry unless such an order lowers it. All this is at 0 K, for perfectly ordered crystals, without zero-point energy, spin–orbit coupling, a Hubbard U or long-range dispersion forces. VASP gives the energies, forces and stresses, and our own optimiser moves the atoms and the cell, with the stress corrected for the finite cutoff."}, "structure": {"origin_choice": 2, "cell": {"a": 4.16, "c": 7.001}, "sites": [["La", "2c", 0.25, 0.25, 0.174], ["O", "2a", 0.75, 0.25, 0], ["Cl", "2c", 0.25, 0.25, 0.6302]], "relaxed_in": "LAK", "starting_structure": "a measured one from the Crystallography Open Database", "before_relaxation": {"space_group": "P4/nmm", "origin_choice": 2, "cell": {"a": 4.12, "c": 6.883}, "sites": [["La", "2c", 0.25, 0.25, 0.1756], ["O", "2a", 0.75, 0.25, 0], ["Cl", "2c", 0.25, 0.25, 0.6299]]}}, "values": {"volume_Å3_per_atom": 20.2, "density_g_per_cm3": 5.22, "formation_energy_eV_per_atom": -3.563, "band_gap_eV": 4.71, "least_direct_gap_eV": 4.73, "magnetic_order": "none"}, "measured": ["Measured at 293 K: a = 4.120 Å and c = 6.883 Å (Maslen et al., Acta Crystallographica B, 1996; COD 2101549). The relaxed volume is 3.7% larger. In the measured cell, the relaxed fractional coordinates put every atom within 0.02 Å of its measured place."], "notes_on_the_results": {"notes": ["Relaxed LaOCl: space group P4/nmm, 6 atoms in the primitive cell, 20.20 Å³ per atom, 5.22 g/cm³", "Neighbours: La has 4 O at 2.41 Å and 5 Cl (1 at 3.19 and 4 at 3.25 Å) [1 more Cl at 3.81 Å]. O has 4 La at 2.41 Å. Cl has 5 La (1 at 3.19 and 4 at 3.25 Å). The shortest La–La distance is 3.82 Å.", "Formation energy: −3.563 eV per atom, from double hcp La (space group P6_3/mmc, antiferromagnetic in LAK, unlike the real metal), O₂ molecules and Cl₂ molecules.", "Magnetism: no moments survive from a start with parallel spins.", "Band gap (LAK): 4.71 eV, indirect, from a point near k = (0.23, 0, 0.5) to Γ. The least direct gap is 4.73 eV, at Γ. Here k is in the reciprocal axes of the conventional cell."]}, "run_times": {"this_calculation": ["VASP, LAK single point, 2 runs (6 atoms): 99 s (150 k-points) and 2.5 min (75 k-points, spin-polarised, light settings) on 4 vCPUs (AMD EPYC).", "The learned potential PET-OMat, finite-difference Hessian to precondition DFT's relaxation (6 atoms): 9 s on 4 vCPUs (AMD EPYC).", "VASP, LAK relaxation (6 atoms, 75 k-points, 4 steps): 3.1 min on 4 vCPUs (AMD EPYC).", "VASP, LAK single point with band energies (6 atoms, 72 k-points, bands at 90 k-points): 5.5 min on 4 vCPUs (AMD EPYC).", "Together these used 52 vCPU-minutes."]}}